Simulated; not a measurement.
{"series": "H between the atoms in diamond, at each charge, as a scatterer of heat", "what_changes": "the charge", "about": "These values are gathered from the members' own records, and the series may have further members that aren't given here. A pair of members is compared in the methods that have both. The methods disagree on it if two put it in opposite orders, each by more than any stated margin, and it's otherwise too close to tell if one is within that margin. Signs are counted likewise. A percentage is null where the mean size is within the margin. Agreement between methods doesn't show that they're right.", "quantities": [{"quantity": "the thermal resistivity that 1e20 defects per cm³ add at 300 K, in m K/kW", "methods_and_checks": ["Each value is from VASP's force constants in that method, our T-matrix for one defect, and phono3py's Boltzmann equation, with our own sum over the three lowest branches. HSE06 and PBEsol take part of their force constants from r²SCAN, so the three aren't independent. Scattering by free carriers is left out, and for dopants that give them the measured added resistivity is typically four times r²SCAN's. For other impurities r²SCAN's is typically off by a factor of 1.6, either way. Both missed our pass mark of 1.5. Defects nearly always lower the conductivity, so the tally of signs says little here."], "members": [{"member": "a charge of 0", "r²SCAN": 0.437, "HSE06": 0.396, "PBEsol": 0.443}, {"member": "a charge of −1", "r²SCAN": 0.553, "HSE06": 0.505, "PBEsol": 0.531}], "agreement": {"all methods": {"on_each_member's_sign": {"agree": 2, "disagree": 0}, "on_each_pair's_order": {"agree": 1, "disagree": 0}}, "HSE06 against r²SCAN": {"on_each_member's_sign": {"agree": 2, "disagree": 0}, "on_each_pair's_order": {"agree": 1, "disagree": 0}, "mean_difference": -0.0445, "mean_absolute_difference_as_percent_of_the_mean_size": 9.0, "mean_absolute_difference_in_changes_between_members_as_percent_of_their_mean_size": 6.0}, "PBEsol against r²SCAN": {"on_each_member's_sign": {"agree": 2, "disagree": 0}, "on_each_pair's_order": {"agree": 1, "disagree": 0}, "mean_difference": -0.008, "mean_absolute_difference_as_percent_of_the_mean_size": 2.8, "mean_absolute_difference_in_changes_between_members_as_percent_of_their_mean_size": 24.1}}}, {"quantity": "the fall in the conductivity, as a mean over directions, at 300 K with 1e20 defects per cm³, in per cent", "methods_and_checks": ["Each value is from VASP's force constants in that method, our T-matrix for one defect, and phono3py's Boltzmann equation, with our own sum over the three lowest branches. HSE06 and PBEsol take part of their force constants from r²SCAN, so the three aren't independent. Scattering by free carriers is left out, and for dopants that give them the measured added resistivity is typically four times r²SCAN's. For other impurities r²SCAN's is typically off by a factor of 1.6, either way. Both missed our pass mark of 1.5. Defects nearly always lower the conductivity, so the tally of signs says little here."], "members": [{"member": "a charge of 0", "r²SCAN": 49.6, "HSE06": 49.9, "PBEsol": 49.6}, {"member": "a charge of −1", "r²SCAN": 55.4, "HSE06": 55.9, "PBEsol": 54.1}], "agreement": {"margin": 1.0, "all methods": {"on_each_member's_sign": {"agree": 2, "disagree": 0}, "on_each_pair's_order": {"agree": 1, "disagree": 0}}, "HSE06 against r²SCAN": {"on_each_member's_sign": {"agree": 2, "disagree": 0}, "on_each_pair's_order": {"agree": 1, "disagree": 0}, "mean_difference": 0.4, "mean_absolute_difference_as_percent_of_the_mean_size": 0.8, "mean_absolute_difference_in_changes_between_members_as_percent_of_their_mean_size": 3.4}, "PBEsol against r²SCAN": {"on_each_member's_sign": {"agree": 2, "disagree": 0}, "on_each_pair's_order": {"agree": 1, "disagree": 0}, "mean_difference": -0.65, "mean_absolute_difference_as_percent_of_the_mean_size": 1.2, "mean_absolute_difference_in_changes_between_members_as_percent_of_their_mean_size": 22.4}}}]}